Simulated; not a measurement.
{"formula": "Sr2GeO4", "space_group": "P2_1/c", "property": "large polarons", "method": {"name": "r²SCAN, by Fröhlich's model and Feynman's solution of it, from the band masses, the Born charges and the vibrations at Γ", "program": "dft", "known_error": "In our tests on six simple semiconductors and halides, the electrons' coupling lay within 20% of the value that follows from measurements in five (listed by Devreese, arXiv:cond-mat/0004497) and was half of it in CuCl (whose measured phonon we took from memory), and holes, edges of d or f bands and compounds of Pb, Bi or Po weren't tested."}, "notes": ["Masses are in electron masses, at the polar phonons' energy from each band edge, and α is the Fröhlich coupling. The model leaves out short-range forces, which can trap a carrier whatever its α.", "The remaining notes are on the crystal's structure and ground state.", "The gap in r²SCAN is typically 20 to 30% too narrow, by our tests."], "values": {"electron_frohlich_coupling": 2.47, "electron_polaron_binding_meV": 129, "electron_polaron_mass_m_e": 0.67, "hole_frohlich_coupling": null, "hole_polaron_binding_meV": null, "hole_polaron_mass_m_e": null, "mean_longitudinal_polar_phonon_meV": 50}, "structure": {"cell": {"a": 5.844, "b": 7.218, "c": 11.096, "beta": 116.92}, "sites": [["Sr", "4e", 0.0193, 0.0028, 0.3002], ["Sr", "4e", 0.2994, 0.6535, 0.571], ["Ge", "4e", 0.347, 0.217, 0.5821], ["O", "4e", 0.1437, 0.1693, 0.138], ["O", "4e", 0.2653, 0.1709, 0.9253], ["O", "4e", 0.2753, 0.5176, 0.061], ["O", "4e", 0.3269, 0.7472, 0.3081]], "relaxed_in": "r²SCAN", "starting_structure": "a calculated one from the Materials Project"}, "ground_state": {"method": "r²SCAN", "program": "dft", "energy_above_hull_meV_per_atom": 0, "magnetic_order": "none"}, "notes_on_the_results": {"notes": ["ε∞ is 3.22 and ε₀ is 12.2, and 1/ε∞ − 1/ε₀, as a mean over directions, is 0.228. The longitudinal polar modes that screen most lie between 30 and 100 meV. One mean stands for them only roughly.", "Electrons, at Γ: the conductivity mass is 0.41, and α uses ⟨√m⟩² = 0.41. Summed over the polar modes, α is 2.47, and with a mean phonon of 50 meV the length √(ħ/2mω) is 13.6 Å. The polaron is bound by 129 meV, and its mass is 0.67.", "Holes, at Γ: their bands are flat in some direction, so they have no mass, and the model doesn't apply."]}, "run_times": {"this_property": ["r²SCAN DFPT Γ-point phonons, permittivity and Born charges with their ground state (28 atoms, 24 k-points, 96-point k-mesh for the field's response in a reduced basis): 8.6 min on 16 vCPUs (AMD EPYC).", "r²SCAN single point with band energies, 3 runs (28 atoms, 24 k-points): from 15 s (bands at 11 k-points) to 20 s (bands at 105 k-points) on 16 vCPUs, summing to 53 s.", "Together these used 2.5 vCPU-hours."]}}